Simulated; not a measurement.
{"formula": "Sr6NiIr", "space_group": "C2/m", "property": "Bader charges", "method": {"name": "r²SCAN+rVV10, with Bader's analysis of the density", "program": "our DFT code", "known_error": "In our tests on over 100 crystals, our DFT code's and VASP's mean charges of an element differed by 0.01 e in the median, and by about 0.3 e at most, in perchlorates, where our DFT code's match a calculation with all the electrons."}, "notes": ["Sites are numbered by element in the order of the structure's list, and are given only where an element's atoms differ by 0.05 e or more.", "A Bader charge is not an oxidation state: in a salt it's usually smaller, and in an alloy it also counts how the atoms share the space.", "Our own script averages the atoms' charges, and gives any maximum of the density on a bond between two like atoms of a non-metal or metalloid to those atoms.", "Electrons between the atoms, as in an electride, count as an atom's unless the density has a maximum there.", "The values leave out spin–orbit coupling."], "caution": "The crystal's structure or ground state is in some doubt; see the notes after the results.", "values": {"mean_charges_e": {"Sr": 0.87, "Ni": -2.31, "Ir": -2.9}, "charges_of_unlike_sites_e": {"Sr1": 0.76, "Sr2": 0.93}, "mean_basin_volumes_Å3": {"Sr": 35.1, "Ni": 54.6, "Ir": 60.9}}, "structure": {"cell": {"a": 7.331, "b": 12.716, "c": 7.327, "beta": 107.37}, "sites": [["Sr", "4i", 0.2513, 0, 0.7471], ["Sr", "8j", 0.2461, 0.3438, 0.7482], ["Ni", "2a", 0, 0, 0], ["Ir", "2d", 0, 0.5, 0.5]], "relaxed_in": "r²SCAN+rVV10", "starting_structure": "a calculated one from the Alexandria database"}, "ground_state": {"method": "r²SCAN+rVV10", "program": "our DFT code", "energy_above_hull_meV_per_atom": 89, "magnetic_order": "ferromagnetic", "kind_of_order_is_decided_in_this_method": false}, "notes_on_the_results": {"notes": ["The remaining notes are on the crystal's structure and ground state.", "The magnetic order is undecided, since no order with opposed spins was tried. DFT often gives a metal weak moments that the real one lacks, so this one's may not be real."]}, "run_times": {"this_property": ["Our DFT code, r²SCAN+rVV10 single point with Bader charges, 2 runs (8 atoms, 288 k-points, spin-polarised): 80 s to 8.1 min each on 16 vCPUs (AMD EPYC)."]}}